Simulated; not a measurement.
{"formula": "NiRhPd6", "space_group": "P4/mmm", "property": "plasma frequency and Fermi velocity", "method": {"name": "r²SCAN", "program": "The DFT code and BoltzTraP2 26.3.1", "known_error": "In our tests on 28 metals, its plasma frequencies missed the measured ones by 13% in the median and were mostly too high, most of all in the magnets Fe and FeSn, at 1.7 and 2.6 times the measured."}, "notes": ["BoltzTraP2 interpolated the bands from 5823 irreducible k-points. The sums over the Fermi surface are at 300 K, without spin–orbit coupling. The plasma frequency is Drude's, unscreened. All electrons are taken to have one mean free path λ, which isn't calculated. Correlations that make electrons heavier are left out.", "These are the figures of the magnetic order that is given, and can change much with that order.", "The remaining notes are on the crystal's structure and ground state.", "r²SCAN can give a metal moments that are too large, or that the real one lacks, and can choose the wrong order."], "caution": "The crystal's structure or ground state is in some doubt; see the notes after the results.", "values": {"plasma_frequency_eV": 4.93, "rms_fermi_velocity_1e5_m_per_s": 3.67, "resistivity_times_mean_free_path_1e-16_ohm_m2": 10.0, "lowest_plasma_frequency_eV": 4.44, "highest_plasma_frequency_eV": 5.15, "resistivity_times_mean_free_path_along_best_axis_1e-16_ohm_m2": 8.93, "resistivity_times_mean_free_path_along_worst_axis_1e-16_ohm_m2": 13.2, "spin_polarisation_of_current_percent": 25}, "structure": {"cell": {"a": 3.865, "c": 7.734}, "sites": [["Ni", "1a", 0, 0, 0], ["Rh", "1b", 0, 0, 0.5], ["Pd", "1c", 0.5, 0.5, 0], ["Pd", "1d", 0.5, 0.5, 0.5], ["Pd", "4i", 0, 0.5, 0.2461]], "relaxed_in": "r²SCAN", "starting_structure": "a calculated one from the Alexandria database"}, "ground_state": {"method": "r²SCAN", "program": "dft", "energy_above_hull_meV_per_atom": 52, "magnetic_order": "ferromagnetic"}, "notes_on_the_results": {"notes": ["The plasma frequency is 5.15 eV in the ab plane and 4.44 along c, with a root mean square of 4.93.", "The resistivity times λ is 8.93 × 10⁻¹⁶ Ω m² in the ab plane and 13.2 along c, with a harmonic mean of 10.0.", "The mean plasma frequency is 3.89 eV for the majority spin and 3.02 eV for the minority spin, which add in squares. In these sums the two spins have 0.13 and 0.87 states per eV and atom, with root-mean-square velocities of 7.93 and 2.41 × 10⁵ m/s. With one relaxation time, the current's spin polarisation is 25%, in favour of the majority spin.", "The remaining notes are on the crystal's structure and ground state.", "The ground state leaves out spin–orbit coupling, which is strong on Rh, and can change or remove the moments, and with them the order and any gap.", "The search for the ground state has two passes, and its times and messages cover both. That descent is used where it ends clearly lower. The competing phases had no such descent, so a magnetic one may have a lower state too, which would raise the crystal against it.", "The filling of the orbitals can lower the symmetry, and so split sites and k-points that would be equivalent. The space group, polarity and names of k-points here are those of the structure with any slight distortion averaged out. To within 0.01 Å, the relaxed atoms themselves have the space group Cmmm."]}, "run_times": {"this_property": ["r²SCAN single point with band energies, 26 runs (8 atoms, 784 k-points, spin-polarised): from 73 s (bands at 356 k-points) to 3.0 min (bands at 320 k-points) on 4 vCPUs (Intel Xeon), summing to 52 min.", "BoltzTraP2, band interpolation and Boltzmann transport, 4 runs (8 atoms): from 37 s (22 bands, 111 irreducible k-points) to 73 s (23 bands, 2,004 irreducible k-points) on 4 vCPUs, summing to 3.1 min.", "BoltzTraP2, band interpolation and Boltzmann transport (8 atoms, 23 bands, 5,823 irreducible k-points): 2.3 min on 32 vCPUs (AMD EPYC).", "Together these used 4.9 vCPU-hours."]}}